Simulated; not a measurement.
{"formula": "C14H12N4O3S", "space_group": "P2_1", "property": "relaxed structure and formation energy", "method": {"name": "r²SCAN+rVV10", "program": "dft", "known_error": "On molecular and organic crystals with hydrogen in our tests, none with a Hubbard U, it put 14 formation energies 0.1 eV per atom below their measured enthalpies, and made volumes 5% too small, on average. Its competing phases and elements may have used any of our builds. Put on one zero, their energies agreed within 0.13 meV per atom in nine of ten, but about one magnetic run in fifty ended in another state."}, "notes": ["The hull is built from a list of measured and predicted phases of these elements, in the same method. Most of those were relaxed by a learned potential and then loosely by DFT, which in a few left the potential's cell as it was.", "The formation energy leaves out zero-point energy, which matters with so much hydrogen, and in our tests those of compounds rich in N–H bonds lay 0.06 to 0.19 eV per atom below their measured enthalpies.", "The cohesive energy is relative to free atoms, and not to free molecules.", "An organic compound can lie far above the hull and still keep, since its bonds change only over high barriers.", "The groups are judged by their atoms' distances, and leave out bonds to metals.", "A label such as C1 counts that element's sites, in the structure's order.", "The formation energy is relative to graphite, H₂ molecules, O₂ molecules, N₂ molecules and orthorhombic S₈.", "Our list of phases has no other structure of this formula, so none was compared.", "In a crystal of molecules, the gap in r²SCAN+rVV10 was typically 35 to 45% narrower than by G₀W₀ in our tests."], "structure": {"cell": {"a": 7.581, "b": 10.836, "c": 7.93, "beta": 102.35}, "sites": [["C", "2a", 0.0407, 0, 0.0988], ["C", "2a", 0.0462, 0.1295, 0.1106], ["C", "2a", 0.0775, 0.5702, 0.4888], ["C", "2a", 0.0908, 0.1148, 0.6306], ["C", "2a", 0.1752, 0.9268, 0.1954], ["C", "2a", 0.1947, 0.8953, 0.7107], ["C", "2a", 0.1864, 0.1904, 0.2196], ["C", "2a", 0.2184, 0.0323, 0.7256], ["C", "2a", 0.2449, 0.2868, 0.7517], ["C", "2a", 0.3177, 0.9868, 0.3056], ["C", "2a", 0.3212, 0.117, 0.3166], ["C", "2a", 0.3641, 0.0898, 0.8354], ["C", "2a", 0.3796, 0.2162, 0.8517], ["C", "2a", 0.4422, 0.5352, 0.5137], ["H", "2a", 0.0618, 0.6816, 0.9696], ["H", "2a", 0.0735, 0.457, 0.9871], ["H", "2a", 0.059, 0.4872, 0.561], ["H", "2a", 0.0569, 0.8698, 0.6508], ["H", "2a", 0.2308, 0.8508, 0.8367], ["H", "2a", 0.1364, 0.6442, 0.5756], ["H", "2a", 0.1707, 0.8269, 0.1903], ["H", "2a", 0.1926, 0.2901, 0.2273], ["H", "2a", 0.2516, 0.3865, 0.7613], ["H", "2a", 0.2831, 0.8573, 0.6314], ["H", "2a", 0.494, 0.257, 0.9379], ["H", "2a", 0.4865, 0.7298, 0.512], ["O", "2a", 0.2507, 0.6383, 0.2415], ["O", "2a", 0.4116, 0.5612, 0.9208], ["O", "2a", 0.4475, 0.4202, 0.1189], ["N", "2a", 0.1042, 0.2378, 0.6432], ["N", "2a", 0.4683, 0.9378, 0.4159], ["N", "2a", 0.4771, 0.1455, 0.4343], ["N", "2a", 0.4884, 0.5183, 0.0597], ["S", "2a", 0.2398, 0.529, 0.3532]], "relaxed_in": "r²SCAN+rVV10", "before_relaxation": {"source": "a measured one from the Crystallography Open Database", "space_group": "P2_1", "cell": {"a": 7.742, "b": 11.05, "c": 8.232, "beta": 103.7}, "sites": [["C", "2a", 0.0505, 0, 0.1144], ["C", "2a", 0.0583, 0.1262, 0.1211], ["C", "2a", 0.0807, 0.5683, 0.4783], ["C", "2a", 0.0906, 0.1131, 0.6358], ["C", "2a", 0.182, 0.9284, 0.2113], ["C", "2a", 0.1877, 0.8969, 0.7158], ["C", "2a", 0.195, 0.1868, 0.2262], ["C", "2a", 0.2164, 0.0319, 0.7283], ["C", "2a", 0.2491, 0.2808, 0.7463], ["C", "2a", 0.3235, 0.9886, 0.3181], ["C", "2a", 0.3289, 0.1148, 0.3256], ["C", "2a", 0.362, 0.0875, 0.8338], ["C", "2a", 0.3806, 0.2113, 0.8462], ["C", "2a", 0.4375, 0.5366, 0.5038], ["H", "2a", 0.0343, 0.6716, 0.9491], ["H", "2a", 0.0475, 0.4621, 0.9595], ["H", "2a", 0.0589, 0.499, 0.5387], ["H", "2a", 0.12, 0.8777, 0.6068], ["H", "2a", 0.1257, 0.8708, 0.7962], ["H", "2a", 0.1304, 0.6307, 0.5545], ["H", "2a", 0.1761, 0.8426, 0.2064], ["H", "2a", 0.1995, 0.2727, 0.2312], ["H", "2a", 0.261, 0.3664, 0.7507], ["H", "2a", 0.2996, 0.8573, 0.7353], ["H", "2a", 0.48, 0.2479, 0.9198], ["H", "2a", 0.494, 0.7172, 0.516], ["O", "2a", 0.2419, 0.6372, 0.2389], ["O", "2a", 0.4213, 0.5593, 0.9224], ["O", "2a", 0.448, 0.422, 0.1141], ["N", "2a", 0.1063, 0.2333, 0.6428], ["N", "2a", 0.4743, 0.9397, 0.43], ["N", "2a", 0.4835, 0.144, 0.4415], ["N", "2a", 0.4924, 0.5169, 0.0591], ["S", "2a", 0.2355, 0.5304, 0.3464]]}}, "values": {"formation_energy_eV_per_atom": -0.061, "energy_above_hull_meV_per_atom": 341, "cohesive_energy_eV_per_atom": 4.97, "band_gap_eV": 2.09, "gap_is_direct": false, "least_direct_gap_eV": 2.11, "density_g_per_cm3": 1.65, "volume_Å3_per_atom": 9.36, "magnetic_order": "none", "covalent_groups_of_non_metals_per_formula_unit": {"C14H12N4O3S": 1}, "dimensions_of_bonding": 0, "is_polar": true, "nearest_neighbours_Å": {"H–N": 1.02, "C–H": 1.08, "O–N": 1.22, "C–N": 1.31, "C–C": 1.38, "O–S": 1.49}, "neighbours": {"C1, C2, C5, C7 and C13": "1 H at 1.08 to 1.09 Å and 2 C at 1.38 to 1.41 Å (C–C–C 117 to 122°)", "C3": "2 H at 1.09 Å (111° apart), 1 C at 1.50 Å and 1 S at 1.85 Å (C–C–S 107°)", "C4, C10, C11 and C12": "1 N at 1.34 to 1.46 Å and 2 C at 1.38 to 1.50 Å", "C6": "3 H at 1.09 Å and 1 C at 1.50 Å", "C8": "3 C (1 at 1.40, 1 at 1.41 and 1 at 1.50 Å)", "C9": "1 H at 1.08 Å, 1 N at 1.33 Å and 1 C at 1.38 Å (N–C–C 123°)", "C14": "2 N at 1.31 and 1.37 Å (115° apart) and 1 S at 1.77 Å", "H1, H2, H3, H4, H5, H6, H7, H8, H9, H10 and H11": "1 C at 1.08 to 1.09 Å", "H12": "1 N at 1.02 Å, facing 1 N at 2.37 Å (N–H···N 167°)", "O1": "1 S at 1.49 Å", "O2 and O3": "1 N at 1.22 to 1.23 Å", "N1 and N2": "2 C at 1.31 to 1.39 Å (104 to 119° apart)", "N3": "1 H at 1.02 Å and 2 C at 1.37 and 1.38 Å (C–N–C 106°)", "N4": "2 O at 1.22 and 1.23 Å (124° apart) and 1 C at 1.46 Å", "S": "1 O at 1.49 Å and 2 C at 1.77 and 1.85 Å"}, "lowest_mixture_of_other_formulas": [{"formula": "NH4CH2O2N", "space_group": "Ibam", "share_of_atoms": 0.485, "formation_energy_eV_per_atom": -0.731, "structure_is_from": "the Materials Project"}, {"formula": "C", "share_of_atoms": 0.363}, {"formula": "(NH4)2S5", "space_group": "P2_1/c", "share_of_atoms": 0.073, "formation_energy_eV_per_atom": -0.3, "structure_is_from": "the Materials Project"}, {"formula": "(NH4)2S", "space_group": "Fm-3m", "share_of_atoms": 0.054, "formation_energy_eV_per_atom": -0.377, "structure_is_from": "OQMD"}, {"formula": "C3H6N6", "space_group": "P2_1/c", "share_of_atoms": 0.025, "formation_energy_eV_per_atom": -0.23}], "energy_above_that_mixture_meV_per_atom": 341}, "measured": ["Measured at 298 K: a = 7.742 Å, b = 11.050 Å, c = 8.232 Å and β = 103.70° (Acta Crystallographica E, 2011; COD 2231108). The relaxed volume is 7.0% smaller. In the measured cell, the relaxed fractional coordinates put every atom but H within 0.14 Å of its measured place, and every H within 0.84 Å. A measured place of H is often rough, above all where it was found with X-rays, which hardly see H and put it too near the atom that it is bonded to."], "notes_on_the_results": {"notes": ["DFT reaches this structure both by itself and after a learned potential has taken the relaxation's first steps. No distortion of lower symmetry was looked for, except any that an order of spins or orbitals brings, so the crystal may be unstable against one.", "Its volume ends 7% smaller than in the measured structure from which it began. The calculation leaves out thermal and zero-point expansion.", "The strongest bonds, judged by their lengths, form separate C₁₄H₁₂O₃N₄S groups, and the shortest contact between those is H–O at 2.15 Å. Between atoms other than H it is O–N at 2.85 Å.", "No moments survive from a start with parallel spins.", "The band gap is indirect, from the zone-boundary point k = (0, 0, 0.5) to Γ. The least direct gap lies at the zone-boundary point k = (0, 0, 0.5). Here k is in the reciprocal axes of the conventional cell."]}, "run_times": {"relaxation_and_ground_state": ["The learned potential PET-MAD, first guess at the structure, which DFT may not use (68 atoms): 43 s on 4 vCPUs (Intel Xeon).", "r²SCAN+rVV10 single point, 2 runs (68 atoms, 12 k-points, spin-polarised): 29 to 34 s each on 16 vCPUs (Intel Xeon).", "r²SCAN+rVV10 relaxation, 5 runs (68 atoms): from 25 s (16 k-points, 2 steps) to 1.7 min (12 k-points, 15 steps) on 16 vCPUs, summing to 4.6 min.", "r²SCAN+rVV10 single point with band energies, 3 runs (68 atoms, 16 k-points): from 27 s (bands at 10 k-points) to 65 s (bands at 51 k-points) on 16 vCPUs (Intel Xeon), summing to 2.5 min.", "Together these used 2.2 vCPU-hours."]}}